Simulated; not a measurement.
{"material": "amorphous SiO₂/largely crystalline HfO₂ with an oxide layer of 75% Sm and 25% Al", "family": "dipole layers between amorphous silica and largely crystalline hafnia", "design": {"dopant": "Sm", "codopant": "Al", "share": 25}, "added_cations_1e14_per_cm2": {"Al": 1.81, "Sm": 5.44}, "method": "Learned potentials made this structure. NEP89 quenched the two films, and PET-MAD relaxed them, and then, with every mass set to 25 u, melted the middle of the stack at 5000 K, held it at 3200 K for 4.5 ps, cooled it to 1400 K in 9 ps and then to 100 K, and relaxed it. r²SCAN in our DFT code at 500 eV (PAW, Γ point, dipole correction) then relaxed it for up to 12 steps, towards 0.12 eV/Å. Atoms tagged 0 stayed where the potentials put them, and those tagged 2 moved as one body. The undoped stacks' and crystalline oxides' values were calculated beforehand in our DFT code, with the same PAW files. A threshold shift is the vacuum step of a blank, which is the same stack with a layer of HfO₂, less this stack's. The learned potential is poor for open 4f shells, so it melted Y in place of Sm, and only the DFT relaxation tells the two apart. There Sm is trivalent, with its 4f electrons held in the core, so their levels are left out of the gap.", "check_against_measurements": "This method missed its check: for six elements, differences between mean shifts were 0.32 V off, where 0.25 was allowed and predicting no change gives 0.44. That supports a large change's direction, and not its size. The other quantities are unchecked. Measured with Al alone, in other stacks: +40 mV for each 10¹⁴/cm² (Suarez-Segovia et al., IEEE Electron Device Letters), and +0.12 V for 0.56 nm of its oxide (Zheng et al., IEEE Transactions on Electron Devices, 2022). No measured shift was compared for Sm.", "limits": "There is no silicon channel, gate metal or fixed charge, and the layer was put at the interface by hand. The potentials have no explicit long-range electrostatics. PET-MAD's energies favour large dipoles more than r²SCAN's do, so it probably exaggerates differences between layers. The slab's free faces can set its gap. The melt's height is fixed by an assumed volume for each oxide, which the added thickness mostly repeats.", "note": "This is one small glass. Its step scatters from glass to glass by 0.6 to 1.2 V, depending on the layer, so only the mean of many is a prediction. A state's shares are as our DFT code divides it among the atoms, and another division would give other shares.", "caution": "Some of these results are doubtful; see the notes after them.", "zero_of_the_shifts": "The blank only adds HfO₂ to HfO₂, which should shift nothing, yet its vacuum step lies 0.26 ± 0.05 V from that of the stack with no layer, for an unknown cause. So the zero of these shifts is unsure by about that much, and those from the blank were mostly more negative than the measured ones.", "threshold_shift_of_all_cells_V": {"mean": -0.41, "standard_error": 0.08, "cells": 128, "mean_from_the_stack_with_no_layer": -0.145}, "r2SCAN": {"vacuum_step_hafnia_less_silica_eV": -2.045, "slab_gap_eV": 4.033, "highest_filled_state_shares": {"Si": 0.03, "O": 0.94, "Hf": 0.0, "Sm": 0.03, "Al": 0.0}, "lowest_empty_state_shares": {"Si": 0.0, "O": 0.39, "Hf": 0.61, "Sm": 0.0, "Al": 0.0}, "threshold_shift_V": -0.356, "largest_force_left_eV_per_angstrom": 0.166, "dopants": {"Al": {"effective_coordination_number": 4.43, "oxygen_bond_angstrom": 1.808, "share_of_its_oxygens_on_Si": 0.33, "share_of_its_oxygens_on_Hf": 0.56}, "Sm": {"effective_coordination_number": 5.09, "oxygen_bond_angstrom": 2.313, "share_of_its_oxygens_on_Si": 0.46, "share_of_its_oxygens_on_Hf": 0.54}}, "Si_O_Si_bridges": 42, "oxygens_on_one_Si": 12, "O_O_bonds": 0}, "structure_from_the_learned_potentials": {"cell_angstrom": [10.5, 10.5, 29.0], "elements": "Si O O O O O Si Si Si O O Si O O O O Si O Si O O Si Si O O O Si O O Si O O Si Si O Si O Si O O Si Si Si O O O O O Si O O O O O O O O O Si O O O Si O Si O Si O O O Si O Hf Hf Hf O O O O O O O O O O O O Hf Hf Hf O O Hf Hf Hf O Hf Hf O Hf Hf O O O O O Hf O O O Hf Hf O Hf O O O Hf O Hf O O O O O O O O Hf O O O O O O Hf Hf Hf O Hf O O O O O Sm Sm O O O O Al Sm O O O O Sm Al O O Sm O Sm", "tags": "11100010111010010101100000010100011110001100100101010010101101101001010122221122211221111112112221212121112211112111221221111222221221212221112211111111111111111111", "positions_angstrom": [[8.558, 5.767, 11.268], [0.756, 6.206, 13.992], [6.081, 8.875, 10.029], [1.648, 9.165, 5.517], [3.771, 7.743, 5.139], [7.476, 1.032, 5.78], [2.67, 4.206, 10.744], [8.667, 5.42, 8.193], [6.363, 8.074, 11.423], [0.822, 1.395, 12.596], [6.38, 2.794, 10.745], [5.131, 8.196, 5.926], [9.997, 6.459, 11.807], [7.151, 5.95, 8.073], [3.136, 3.356, 7.082], [6.911, 8.743, 12.776], [9.757, 3.975, 6.171], [8.904, 5.16, 9.801], [4.71, 3.02, 7.054], [3.562, 2.852, 10.817], [1.921, 4.272, 9.297], [0.182, 9.459, 6.133], [2.316, 7.725, 5.835], [6.136, 0.165, 7.802], [9.752, 8.157, 5.796], [8.655, 4.036, 7.359], [6.038, 0.501, 6.242], [3.779, 5.376, 10.867], [9.465, 2.635, 5.365], [1.004, 6.036, 12.425], [4.958, 1.707, 6.116], [1.26, 6.576, 5.416], [10.224, 6.617, 5.98], [3.569, 6.945, 11.168], [5.449, 3.382, 13.378], [4.937, 2.321, 10.124], [3.117, 5.943, 16.406], [5.891, 5.716, 7.084], [1.317, 1.88, 8.384], [0.708, 3.971, 6.888], [6.11, 10.373, 9.398], [6.068, 1.912, 13.738], [0.189, 0.71, 8.542], [9.818, 6.382, 7.552], [8.954, 1.97, 11.514], [0.458, 9.828, 7.709], [9.933, 0.17, 5.417], [4.857, 0.692, 10.065], [9.016, 1.282, 6.133], [0.028, 9.155, 15.198], [6.062, 6.858, 5.91], [0.057, 0.426, 10.108], [9.345, 1.273, 7.754], [4.539, 5.926, 7.976], [3.472, 7.717, 9.76], [2.402, 7.455, 7.445], [7.549, 7.02, 11.041], [9.585, 5.311, 5.242], [10.163, 0.827, 11.653], [2.159, 7.12, 11.96], [4.741, 8.423, 7.497], [6.624, 1.001, 12.485], [3.923, 7.35, 16.332], [5.104, 2.772, 8.598], [7.419, 1.602, 11.202], [5.697, 9.625, 5.42], [1.774, 3.389, 7.953], [1.527, 4.572, 11.872], [5.662, 4.224, 6.484], [6.723, 10.364, 16.62], [3.788, 7.325, 8.252], [7.473, 0.513, 10.001], [4.439, 4.556, 23.421], [7.939, 9.809, 23.439], [6.188, 1.892, 22.324], [7.939, 0.777, 22.047], [2.692, 7.364, 20.179], [4.49, 10.184, 18.132], [6.19, 8.515, 23.809], [4.44, 3.304, 21.836], [7.942, 8.558, 21.854], [6.203, 10.091, 19.868], [2.778, 2.067, 20.115], [6.186, 5.704, 23.854], [6.185, 0.458, 23.86], [7.58, 2.631, 17.928], [2.682, 4.595, 20.156], [1.366, 8.986, 16.541], [4.53, 8.774, 19.658], [4.361, 3.4, 19.739], [6.176, 7.602, 20.14], [4.439, 0.776, 22.039], [9.41, 6.19, 18.433], [1.002, 3.394, 19.66], [4.438, 9.811, 23.436], [0.938, 0.778, 22.04], [0.938, 4.558, 23.427], [8.032, 3.484, 19.688], [4.441, 8.556, 21.853], [6.218, 0.895, 18.255], [7.937, 4.556, 23.425], [9.584, 5.323, 16.68], [2.688, 0.461, 23.857], [0.842, 1.704, 18.492], [4.678, 4.972, 18.529], [0.306, 3.162, 15.257], [2.69, 7.146, 22.334], [9.685, 3.264, 23.8], [9.836, 9.894, 20.32], [7.95, 4.927, 12.501], [2.814, 5.924, 18.628], [8.682, 9.74, 16.62], [9.692, 8.517, 23.81], [7.928, 8.925, 19.808], [9.567, 2.119, 20.159], [9.685, 7.343, 20.182], [7.939, 6.032, 22.041], [9.688, 1.895, 22.328], [7.957, 8.632, 15.144], [9.69, 7.148, 22.335], [2.69, 5.705, 23.854], [7.091, 4.845, 15.418], [1.492, 4.483, 17.988], [8.26, 7.917, 18.011], [2.051, 0.367, 16.432], [2.69, 3.265, 23.792], [0.934, 3.304, 21.843], [9.69, 0.46, 23.861], [2.689, 1.894, 22.323], [7.938, 3.305, 21.839], [4.46, 2.181, 18.106], [9.688, 5.705, 23.855], [0.94, 6.029, 22.04], [4.116, 7.56, 17.985], [0.939, 8.555, 21.853], [0.852, 8.613, 19.755], [0.939, 9.811, 23.435], [6.189, 7.147, 22.333], [6.187, 3.263, 23.794], [2.829, 0.91, 18.253], [0.059, 9.699, 17.964], [8.264, 0.159, 18.563], [4.44, 6.03, 22.036], [2.689, 8.517, 23.807], [5.413, 7.327, 15.753], [0.63, 1.141, 14.708], [5.927, 9.345, 14.742], [7.529, 2.545, 14.308], [7.618, 5.277, 18.789], [5.201, 0.885, 14.587], [9.314, 0.979, 15.941], [6.946, 4.228, 13.771], [8.691, 3.148, 16.038], [2.448, 9.83, 19.468], [9.6, 10.003, 12.404], [4.907, 7.467, 11.914], [1.056, 7.302, 17.999], [1.054, 5.034, 15.811], [9.942, 0.674, 19.067], [9.849, 4.589, 19.661], [3.095, 8.494, 15.604], [6.291, 5.78, 17.128], [6.209, 2.458, 20.146], [9.129, 8.284, 13.385]]}, "structure_after_r2SCAN": {"cell_angstrom": [10.5, 10.5, 29.0], "elements": "Si O O O O O Si Si Si O O Si O O O O Si O Si O O Si Si O O O Si O O Si O O Si Si O Si O Si O O Si Si Si O O O O O Si O O O O O O O O O Si O O O Si O Si O Si O O O Si O Hf Hf Hf O O O O O O O O O O O O Hf Hf Hf O O Hf Hf Hf O Hf Hf O Hf Hf O O O O O Hf O O O Hf Hf O Hf O O O Hf O Hf O O O O O O O O Hf O O O O O O Hf Hf Hf O Hf O O O O O Sm Sm O O O O Al Sm O O O O Sm Al O O Sm O Sm", "tags": "11100010111010010101100000010100011110001100100101010010101101101001010122221122211221111112112221212121112211112111221221111222221221212221112211111111111111111111", "positions_angstrom": [[8.748, 5.83, 11.162], [0.773, 6.444, 13.818], [6.185, 8.866, 9.922], [1.648, 9.165, 5.517], [3.771, 7.743, 5.139], [7.476, 1.032, 5.78], [2.774, 4.232, 10.726], [8.667, 5.42, 8.193], [6.592, 8.084, 11.292], [1.102, 1.877, 12.172], [6.423, 2.798, 10.763], [5.131, 8.196, 5.926], [10.224, 6.566, 11.527], [7.151, 5.95, 8.073], [3.136, 3.356, 7.082], [7.308, 8.834, 12.518], [9.757, 3.975, 6.171], [8.998, 5.077, 9.754], [4.71, 3.02, 7.054], [3.65, 2.876, 10.862], [1.977, 4.259, 9.306], [0.182, 9.459, 6.133], [2.316, 7.725, 5.835], [6.136, 0.165, 7.802], [9.752, 8.157, 5.796], [8.655, 4.036, 7.359], [6.038, 0.501, 6.242], [3.906, 5.398, 10.802], [9.465, 2.635, 5.365], [1.153, 6.156, 12.288], [4.958, 1.707, 6.116], [1.26, 6.576, 5.416], [10.224, 6.617, 5.98], [3.78, 6.968, 11.142], [5.681, 3.712, 13.428], [4.99, 2.327, 10.127], [3.796, 6.055, 16.206], [5.891, 5.716, 7.084], [1.317, 1.88, 8.384], [0.708, 3.971, 6.888], [6.164, 10.39, 9.393], [6.25, 2.236, 13.824], [0.189, 0.71, 8.542], [9.818, 6.382, 7.552], [9.007, 2.044, 11.498], [0.458, 9.828, 7.709], [9.933, 0.17, 5.417], [4.922, 0.695, 10.102], [9.016, 1.282, 6.133], [0.509, 9.234, 15.108], [6.062, 6.858, 5.91], [0.021, 0.403, 10.1], [9.345, 1.273, 7.754], [4.539, 5.926, 7.976], [3.556, 7.76, 9.762], [2.402, 7.455, 7.445], [7.679, 6.987, 10.807], [9.585, 5.311, 5.242], [10.358, 1.087, 11.58], [2.393, 7.189, 11.97], [4.741, 8.423, 7.497], [6.735, 1.137, 12.632], [4.499, 7.502, 16.034], [5.104, 2.772, 8.598], [7.474, 1.637, 11.245], [5.697, 9.625, 5.42], [1.774, 3.389, 7.953], [1.685, 4.67, 11.881], [5.662, 4.224, 6.484], [7.342, 10.655, 16.401], [3.788, 7.325, 8.252], [7.504, 0.518, 10.074], [5.127, 4.745, 23.212], [8.627, 9.998, 23.23], [6.876, 2.081, 22.115], [8.627, 0.966, 21.838], [3.402, 7.554, 19.96], [5.152, 10.368, 17.928], [6.878, 8.703, 23.599], [5.128, 3.492, 21.627], [8.63, 8.747, 21.644], [6.858, 10.252, 19.673], [3.463, 2.246, 19.9], [6.874, 5.892, 23.644], [6.873, 0.646, 23.651], [8.28, 2.761, 17.789], [3.353, 4.768, 19.938], [1.925, 9.132, 16.374], [5.174, 8.958, 19.431], [5.054, 3.598, 19.526], [6.838, 7.763, 19.874], [5.127, 0.965, 21.83], [10.16, 6.316, 18.282], [1.696, 3.55, 19.451], [5.126, 9.999, 23.227], [1.626, 0.966, 21.83], [1.626, 4.746, 23.217], [8.719, 3.655, 19.506], [5.129, 8.744, 21.643], [6.873, 1.099, 18.081], [8.625, 4.745, 23.215], [10.24, 5.495, 16.509], [3.376, 0.649, 23.648], [1.504, 1.857, 18.294], [5.386, 5.224, 18.415], [0.907, 3.276, 14.999], [3.378, 7.335, 22.124], [10.373, 3.453, 23.59], [10.505, 10.092, 20.15], [8.24, 5.099, 12.492], [3.504, 6.093, 18.414], [9.268, 9.932, 16.411], [10.38, 8.705, 23.6], [8.59, 9.092, 19.602], [10.253, 2.287, 19.963], [10.359, 7.541, 19.981], [8.627, 6.22, 21.832], [10.376, 2.084, 22.119], [8.405, 8.803, 15.011], [10.378, 7.336, 22.125], [3.378, 5.894, 23.645], [7.592, 5.172, 15.376], [2.124, 4.684, 17.789], [8.86, 8.029, 17.812], [2.655, 0.47, 16.247], [3.378, 3.453, 23.582], [1.622, 3.493, 21.633], [10.378, 0.648, 23.652], [3.377, 2.082, 22.113], [8.626, 3.493, 21.63], [5.123, 2.385, 17.901], [10.376, 5.893, 23.645], [1.628, 6.218, 21.831], [4.795, 7.758, 17.69], [1.627, 8.744, 21.643], [1.517, 8.818, 19.562], [1.626, 10.0, 23.226], [6.877, 7.336, 22.123], [6.875, 3.451, 23.584], [3.498, 1.089, 18.001], [0.657, 9.863, 17.804], [8.908, 0.307, 18.37], [5.128, 6.218, 21.826], [3.377, 8.706, 23.597], [5.942, 7.604, 15.385], [1.154, 1.209, 14.311], [6.375, 9.71, 14.476], [7.76, 2.8, 14.267], [8.357, 5.443, 18.669], [5.405, 1.267, 14.75], [9.87, 1.14, 15.685], [7.222, 4.514, 13.801], [9.243, 3.386, 15.83], [3.112, 10.017, 19.241], [10.14, 10.4, 12.691], [5.149, 7.479, 11.85], [1.713, 7.483, 17.83], [1.707, 5.181, 15.515], [10.592, 0.846, 18.871], [10.562, 4.752, 19.511], [3.521, 8.534, 15.315], [7.022, 6.39, 17.114], [6.883, 2.627, 19.955], [9.632, 8.371, 13.304]]}, "notes_on_the_results": {"known_limit": "Where our DFT code holds a lanthanide's 4f shell in the core, it uses pslibrary's PAW files with an added f projector. That projector was set by agreement with VASP, so a repeat in VASP isn't wholly independent. "}, "run_times": ["melt and quench of 2 cells with the learned potential PET-MAD, 64 runs (164 atoms): 2,030 to 4,439 s each on 4 vCPUs (AMD EPYC, Intel Xeon).", "r²SCAN relaxation in our DFT code, 128 runs (164 atoms): 111 to 1,265 s each on 16 vCPUs (AMD EPYC, Intel Xeon).", "HSE06 single point in our DFT code, 4 runs (164 atoms): 467 to 897 s each on 16 vCPUs (AMD EPYC, Intel Xeon)."]}